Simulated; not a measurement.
{"formula": "KGd(CO3)2", "space_group": "C2/c", "property": "shifts of the vibrations at Γ with pressure", "method": {"name": "harmonic modes at Γ, from force constants by displacements in r²SCAN, in cells with 2% less and more volume, with the shape and atoms relaxed, in the same magnetic order", "program": "The DFT code, with our own scripts for the modes and their slopes", "known_error": "We haven't tested a magnet's slopes against measurement, but in 14 insulators without moments, half of 62 measured slopes, all under 10 cm⁻¹ per GPa, were met within 0.4."}, "notes": ["A Grüneisen parameter is −d ln ν/d ln V, and a slope is that times the frequency over the bulk modulus, both at zero pressure and 0 K.", "In our tests, two codes' Grüneisen parameters differed by up to 0.15 for lines above 170 cm⁻¹, and mostly by up to 0.4 for those from 90 to 150, and none under 90 was compared. For a line near 90 cm⁻¹ that pressure softens fast, they were −5.9 and −4.4.", "Polar modes are taken at their transverse frequencies.", "The cell's angles change too, so the axes' changes needn't add up to the volume's.", "The remaining notes are on the crystal's structure and ground state.", "The gap in r²SCAN is typically 20 to 30% too narrow, by our tests.", "r²SCAN can choose the wrong magnetic order, or give one to a crystal that really has none."], "caution": "The crystal's structure or ground state is in some doubt; see the notes after the results.", "values": {"highest_mode_slope_cm-1_per_GPa": 4.7, "highest_mode_gruneisen_parameter": 0.16, "least_gruneisen_parameter_of_modes_from_50_cm-1": null, "modes": [{"frequency_cm-1": 71, "symmetry": "Bg", "allowed_in": "Raman", "gruneisen_parameter": 1.1, "slope_cm-1_per_GPa": 1.5, "kinetic_energy_and_motion": "Gd 57%, O 26%"}, {"frequency_cm-1": 72, "symmetry": "Ag", "allowed_in": "Raman", "gruneisen_parameter": 2.0, "slope_cm-1_per_GPa": 2.7, "kinetic_energy_and_motion": "Gd 53%, O 35%"}, {"frequency_cm-1": 81, "symmetry": "Bu", "allowed_in": "infrared", "gruneisen_parameter": 3.0, "slope_cm-1_per_GPa": 4.6, "kinetic_energy_and_motion": "K 57%, O 37%"}, {"frequency_cm-1": 86, "symmetry": "Bg", "allowed_in": "Raman", "gruneisen_parameter": 0.6, "slope_cm-1_per_GPa": 0.9, "kinetic_energy_and_motion": "O 71%, K 16%; turns CO₃ groups"}, {"frequency_cm-1": 103, "symmetry": "Au", "allowed_in": "infrared", "gruneisen_parameter": 0.9, "slope_cm-1_per_GPa": 1.8, "kinetic_energy_and_motion": "O 38%, K 37%, Gd 19%"}, {"frequency_cm-1": 109, "symmetry": "Ag", "allowed_in": "Raman", "gruneisen_parameter": 1.4, "slope_cm-1_per_GPa": 2.8, "kinetic_energy_and_motion": "K 58%, Gd 19%, O 18%"}, {"frequency_cm-1": 111, "symmetry": "Bu", "allowed_in": "infrared", "gruneisen_parameter": -0.6, "slope_cm-1_per_GPa": -1.2, "kinetic_energy_and_motion": "O 69%"}, {"frequency_cm-1": 112, "symmetry": "Bg", "allowed_in": "Raman", "gruneisen_parameter": 2.2, "slope_cm-1_per_GPa": 4.8, "kinetic_energy_and_motion": "K 62%, O 33%"}, {"frequency_cm-1": 122, "symmetry": "Bg", "allowed_in": "Raman", "gruneisen_parameter": 1.0, "slope_cm-1_per_GPa": 2.4, "kinetic_energy_and_motion": "K 78%"}, {"frequency_cm-1": 123, "symmetry": "Au", "allowed_in": "infrared", "gruneisen_parameter": null, "slope_cm-1_per_GPa": null, "kinetic_energy_and_motion": "O 82%"}, {"frequency_cm-1": 124, "symmetry": "Bu", "allowed_in": "infrared", "gruneisen_parameter": 2.0, "slope_cm-1_per_GPa": 4.8, "kinetic_energy_and_motion": "K 67%, O 18%"}, {"frequency_cm-1": 135, "symmetry": "Ag", "allowed_in": "Raman", "gruneisen_parameter": 1.7, "slope_cm-1_per_GPa": 4.3, "kinetic_energy_and_motion": "O 75%"}, {"frequency_cm-1": 137, "symmetry": "Bg", "allowed_in": "Raman", "gruneisen_parameter": 1.3, "slope_cm-1_per_GPa": 3.4, "kinetic_energy_and_motion": "Gd 68%, O 21%"}, {"frequency_cm-1": 147, "symmetry": "Bg", "allowed_in": "Raman", "gruneisen_parameter": 0.0, "slope_cm-1_per_GPa": -0.1, "kinetic_energy_and_motion": "O 77%"}, {"frequency_cm-1": 147, "symmetry": "Au", "allowed_in": "infrared", "gruneisen_parameter": 1.4, "slope_cm-1_per_GPa": 4.0, "kinetic_energy_and_motion": "O 60%, K 33%"}, {"frequency_cm-1": 151, "symmetry": "Ag", "allowed_in": "Raman", "gruneisen_parameter": 0.7, "slope_cm-1_per_GPa": 2.1, "kinetic_energy_and_motion": "O 66%, K 16%"}, {"frequency_cm-1": 158, "symmetry": "Bu", "allowed_in": "infrared", "gruneisen_parameter": 0.6, "slope_cm-1_per_GPa": 1.7, "kinetic_energy_and_motion": "O 66%, Gd 25%"}, {"frequency_cm-1": 169, "symmetry": "Bu", "allowed_in": "infrared", "gruneisen_parameter": 1.6, "slope_cm-1_per_GPa": 5.2, "kinetic_energy_and_motion": "O 60%, K 26%"}, {"frequency_cm-1": 170, "symmetry": "Bg", "allowed_in": "Raman", "gruneisen_parameter": 1.72, "slope_cm-1_per_GPa": 5.6, "kinetic_energy_and_motion": "O 62%, Gd 24%"}, {"frequency_cm-1": 181, "symmetry": "Au", "allowed_in": "infrared", "gruneisen_parameter": 1.39, "slope_cm-1_per_GPa": 4.8, "kinetic_energy_and_motion": "O 81%"}, {"frequency_cm-1": 185, "symmetry": "Ag", "allowed_in": "Raman", "gruneisen_parameter": 1.28, "slope_cm-1_per_GPa": 4.5, "kinetic_energy_and_motion": "O 97%; turns CO₃ groups"}, {"frequency_cm-1": 200, "symmetry": "Bu", "allowed_in": "infrared", "gruneisen_parameter": 1.93, "slope_cm-1_per_GPa": 7.3, "kinetic_energy_and_motion": "O 84%"}, {"frequency_cm-1": 209, "symmetry": "Ag", "allowed_in": "Raman", "gruneisen_parameter": 1.51, "slope_cm-1_per_GPa": 6.0, "kinetic_energy_and_motion": "O 85%; turns CO₃ groups"}, {"frequency_cm-1": 211, "symmetry": "Bg", "allowed_in": "Raman", "gruneisen_parameter": 1.14, "slope_cm-1_per_GPa": 4.6, "kinetic_energy_and_motion": "O 83%"}, {"frequency_cm-1": 219, "symmetry": "Au", "allowed_in": "infrared", "gruneisen_parameter": 1.05, "slope_cm-1_per_GPa": 4.4, "kinetic_energy_and_motion": "O 83%; turns CO₃ groups"}, {"frequency_cm-1": 223, "symmetry": "Bu", "allowed_in": "infrared", "gruneisen_parameter": 1.39, "slope_cm-1_per_GPa": 5.9, "kinetic_energy_and_motion": "O 73%, Gd 19%; stretches Gd–O"}, {"frequency_cm-1": 239, "symmetry": "Bg", "allowed_in": "Raman", "gruneisen_parameter": 1.91, "slope_cm-1_per_GPa": 8.7, "kinetic_energy_and_motion": "O 82%; stretches Gd–O"}, {"frequency_cm-1": 247, "symmetry": "Ag", "allowed_in": "Raman", "gruneisen_parameter": 1.55, "slope_cm-1_per_GPa": 7.3, "kinetic_energy_and_motion": "O 72%; shifts CO₃ groups"}, {"frequency_cm-1": 254, "symmetry": "Au", "allowed_in": "infrared", "gruneisen_parameter": 1.93, "slope_cm-1_per_GPa": 9.4, "kinetic_energy_and_motion": "O 76%; shifts CO₃ groups"}, {"frequency_cm-1": 273, "symmetry": "Bu", "allowed_in": "infrared", "gruneisen_parameter": 1.9, "slope_cm-1_per_GPa": 9.9, "kinetic_energy_and_motion": "O 76%, Gd 17%; stretches Gd–O"}, {"frequency_cm-1": 276, "symmetry": "Bg", "allowed_in": "Raman", "gruneisen_parameter": 1.7, "slope_cm-1_per_GPa": 9.0, "kinetic_energy_and_motion": "O 79%; shifts CO₃ groups"}, {"frequency_cm-1": 335, "symmetry": "Au", "allowed_in": "infrared", "gruneisen_parameter": 1.6, "slope_cm-1_per_GPa": 10.2, "kinetic_energy_and_motion": "O 92%; turns CO₃ groups"}, {"frequency_cm-1": 336, "symmetry": "Ag", "allowed_in": "Raman", "gruneisen_parameter": 1.68, "slope_cm-1_per_GPa": 10.8, "kinetic_energy_and_motion": "O 93%; turns CO₃ groups"}, {"frequency_cm-1": 661, "symmetry": "Bu", "allowed_in": "infrared", "gruneisen_parameter": 0.15, "slope_cm-1_per_GPa": 1.8, "kinetic_energy_and_motion": "O 92%; bends CO₃ groups"}, {"frequency_cm-1": 667, "symmetry": "Au", "allowed_in": "infrared", "gruneisen_parameter": 0.17, "slope_cm-1_per_GPa": 2.1, "kinetic_energy_and_motion": "O 92%; bends CO₃ groups"}, {"frequency_cm-1": 668, "symmetry": "Bg", "allowed_in": "Raman", "gruneisen_parameter": 0.13, "slope_cm-1_per_GPa": 1.6, "kinetic_energy_and_motion": "O 92%; bends CO₃ groups"}, {"frequency_cm-1": 673, "symmetry": "Ag", "allowed_in": "Raman", "gruneisen_parameter": 0.16, "slope_cm-1_per_GPa": 2.0, "kinetic_energy_and_motion": "O 91%; bends CO₃ groups"}, {"frequency_cm-1": 737, "symmetry": "Bu", "allowed_in": "infrared", "gruneisen_parameter": 0.17, "slope_cm-1_per_GPa": 2.4, "kinetic_energy_and_motion": "O 91%; bends CO₃ groups"}, {"frequency_cm-1": 740, "symmetry": "Bg", "allowed_in": "Raman", "gruneisen_parameter": 0.21, "slope_cm-1_per_GPa": 3.0, "kinetic_energy_and_motion": "O 90%; bends CO₃ groups"}, {"frequency_cm-1": 746, "symmetry": "Ag", "allowed_in": "Raman", "gruneisen_parameter": 0.19, "slope_cm-1_per_GPa": 2.7, "kinetic_energy_and_motion": "O 92%; bends CO₃ groups"}, {"frequency_cm-1": 756, "symmetry": "Au", "allowed_in": "infrared", "gruneisen_parameter": 0.21, "slope_cm-1_per_GPa": 3.0, "kinetic_energy_and_motion": "O 89%; bends CO₃ groups"}, {"frequency_cm-1": 845, "symmetry": "Bu", "allowed_in": "infrared", "gruneisen_parameter": -0.03, "slope_cm-1_per_GPa": -0.5, "kinetic_energy_and_motion": "C 80%, O 20%; bends CO₃ groups"}, {"frequency_cm-1": 847, "symmetry": "Bg", "allowed_in": "Raman", "gruneisen_parameter": -0.03, "slope_cm-1_per_GPa": -0.4, "kinetic_energy_and_motion": "C 79%, O 21%; bends CO₃ groups"}, {"frequency_cm-1": 847, "symmetry": "Au", "allowed_in": "infrared", "gruneisen_parameter": -0.04, "slope_cm-1_per_GPa": -0.7, "kinetic_energy_and_motion": "C 78%, O 22%; bends CO₃ groups"}, {"frequency_cm-1": 850, "symmetry": "Ag", "allowed_in": "Raman", "gruneisen_parameter": -0.03, "slope_cm-1_per_GPa": -0.5, "kinetic_energy_and_motion": "C 79%, O 21%; bends CO₃ groups"}, {"frequency_cm-1": 1101, "symmetry": "Bu", "allowed_in": "infrared", "gruneisen_parameter": 0.23, "slope_cm-1_per_GPa": 4.9, "kinetic_energy_and_motion": "O 97%; stretches C–O symmetrically"}, {"frequency_cm-1": 1101, "symmetry": "Au", "allowed_in": "infrared", "gruneisen_parameter": 0.21, "slope_cm-1_per_GPa": 4.4, "kinetic_energy_and_motion": "O 98%; stretches C–O symmetrically"}, {"frequency_cm-1": 1102, "symmetry": "Bg", "allowed_in": "Raman", "gruneisen_parameter": 0.2, "slope_cm-1_per_GPa": 4.3, "kinetic_energy_and_motion": "O 98%; stretches C–O symmetrically"}, {"frequency_cm-1": 1110, "symmetry": "Ag", "allowed_in": "Raman", "gruneisen_parameter": 0.23, "slope_cm-1_per_GPa": 4.8, "kinetic_energy_and_motion": "O 99%; stretches C–O symmetrically"}, {"frequency_cm-1": 1353, "symmetry": "Bu", "allowed_in": "infrared", "gruneisen_parameter": 0.23, "slope_cm-1_per_GPa": 6.0, "kinetic_energy_and_motion": "C 71%, O 29%; stretches C–O antisymmetrically"}, {"frequency_cm-1": 1400, "symmetry": "Ag", "allowed_in": "Raman", "gruneisen_parameter": 0.28, "slope_cm-1_per_GPa": 7.4, "kinetic_energy_and_motion": "C 71%, O 29%; stretches C–O antisymmetrically"}, {"frequency_cm-1": 1409, "symmetry": "Bg", "allowed_in": "Raman", "gruneisen_parameter": 0.25, "slope_cm-1_per_GPa": 6.7, "kinetic_energy_and_motion": "C 71%, O 29%; stretches C–O antisymmetrically"}, {"frequency_cm-1": 1415, "symmetry": "Au", "allowed_in": "infrared", "gruneisen_parameter": 0.28, "slope_cm-1_per_GPa": 7.7, "kinetic_energy_and_motion": "C 71%, O 29%; stretches C–O antisymmetrically"}, {"frequency_cm-1": 1509, "symmetry": "Ag", "allowed_in": "Raman", "gruneisen_parameter": 0.16, "slope_cm-1_per_GPa": 4.5, "kinetic_energy_and_motion": "C 73%, O 26%; stretches C–O antisymmetrically"}, {"frequency_cm-1": 1519, "symmetry": "Bg", "allowed_in": "Raman", "gruneisen_parameter": 0.14, "slope_cm-1_per_GPa": 4.0, "kinetic_energy_and_motion": "C 73%, O 27%; stretches C–O antisymmetrically"}, {"frequency_cm-1": 1519, "symmetry": "Au", "allowed_in": "infrared", "gruneisen_parameter": 0.18, "slope_cm-1_per_GPa": 5.3, "kinetic_energy_and_motion": "C 73%, O 27%; stretches C–O antisymmetrically"}, {"frequency_cm-1": 1521, "symmetry": "Bu", "allowed_in": "infrared", "gruneisen_parameter": 0.16, "slope_cm-1_per_GPa": 4.7, "kinetic_energy_and_motion": "C 73%, O 27%; stretches C–O antisymmetrically"}], "bulk_modulus_GPa": 52, "percent_change_of_axes_for_1_percent_of_volume": {"a": 0.17, "b": 0.24, "c": 0.56}}, "structure": {"cell": {"a": 8.458, "b": 9.683, "c": 6.962, "beta": 110.51}, "sites": [["K", "4e", 0, 0.1261, 0.25], ["Gd", "4e", 0, 0.5967, 0.25], ["C", "8f", 0.233, 0.3777, 0.2598], ["O", "8f", 0.0879, 0.3834, 0.1094], ["O", "8f", 0.173, 0.2277, 0.7151], ["O", "8f", 0.229, 0.0192, 0.6171]], "relaxed_in": "r²SCAN", "starting_structure": "a calculated one from the Materials Project"}, "ground_state": {"method": "r²SCAN", "program": "dft", "energy_above_hull_meV_per_atom": 0, "magnetic_order": "antiferromagnetic", "kind_of_order_is_decided_in_this_method": false}, "notes_on_the_results": {"notes": ["The line at 123 cm⁻¹ moves too unevenly on the two sides to have a single slope. Squeezing and stretching give Grüneisen parameters of 1.85 and 0.60. Any other figure for such a line is the mean of the two sides', and counts as no value.", "A separate calculation of its harmonic spectrum, by frozen waves, found no imaginary mode at its own wavevectors.", "The remaining notes are on the crystal's structure and ground state.", "The magnetic order is undecided, since the lowest states are too close to rank with confidence."]}, "run_times": {"this_property": ["r²SCAN relaxation in a fixed cell, 9 runs (20 atoms, 160 k-points, spin-polarised): from 50 s (3 steps) to 1.9 min (5 steps) on 16 vCPUs (AMD EPYC), summing to 12 min.", "r²SCAN finite-difference Γ-point phonons with their ground state, 3 runs (20 atoms, 45 k-points, spin-polarised): 12 to 14 min each on 16 vCPUs (Intel Xeon), summing to 40 min.", "Together these used 14 vCPU-hours."]}}